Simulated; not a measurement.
{"formula": "TlErTe2", "space_group": "R-3m", "property": "electric field gradients and quadrupole couplings", "method": {"name": "r²SCAN+rVV10", "program": "our DFT code", "known_error": "In our tests on 74 crystals, 83 quadrupole couplings of various elements lay typically 10% from the measured ones, and within 25% four times in five, though small ones can be far off."}, "notes": ["The gradients are for atoms at rest. Vzz is the tensor's principal value of largest size.", "Spin–orbit coupling is left out, which can move the gradients at and beside Tl and Te. In our tests it moved some heavy elements' by next to nothing, and Bi's in Bi₂Se₃ by over half.", "We haven't compared a gradient at Tl with measurement, so the known error doesn't cover it.", "The remaining notes are on the crystal's structure and ground state.", "Er is calculated as trivalent, with its 4f electrons held in the core, so their moment and levels are left out. Its PAW file is pslibrary's, regenerated with an added f projector that was set by agreement with VASP.", "Without spin–orbit coupling, a narrow gap in r²SCAN+rVV10 of a compound of Sb, Te, Hg or Tl can be too wide as well as too narrow.", "With spin–orbit coupling a gap in r²SCAN+rVV10 is usually too narrow, so it needn't be nearer the real one than the gap without.", "The ground state's values with spin–orbit coupling are our DFT code's without it, plus the changes that VASP finds in r²SCAN, since our DFT code can't add it with our PAW files that hold 4f electrons in the core."], "caution": "The crystal's structure or ground state is in some doubt; see the notes after the results.", "structure": {"cell": {"a": 4.369, "c": 24.278}, "sites": [["Tl", "3a", 0, 0, 0], ["Er", "3b", 0, 0, 0.5], ["Te", "6c", 0, 0, 0.2377]], "relaxed_in": "r²SCAN+rVV10", "starting_structure": "a calculated one from the Materials Project"}, "values": {"sites": {"Tl": {"Vzz_1e21_V_per_m2": -3.55, "asymmetry": 0.0}, "Er": {"Vzz_1e21_V_per_m2": null}, "Te": {"Vzz_1e21_V_per_m2": 3.56, "asymmetry": 0.0, "Vzz_axis": "along c"}}}, "ground_state": {"method": "r²SCAN+rVV10", "program": "our DFT code", "energy_above_hull_meV_per_atom": 0, "magnetic_order_without_4f_moments": "none"}, "notes_on_the_results": {"notes": ["In 10²¹ V/m², Vzz comes out as −1.03 (asymmetry 0.00) at Er. That isn't given as a value, since the 4f electrons are frozen as a round shell, which leaves out their own gradient.", "By Löwdin's projections, Te's p orbital along the axis of Vzz holds 1.50 electrons, and the two across it 1.54 each on average. These counts move charge from anions to cations, so they compare only between sites with like neighbours, and to about 0.03 electron. In our tests an imbalance of under 0.2 electron followed the gradient poorly.", "The remaining notes are on the crystal's structure and ground state.", "The ground state's band edges weren't searched for again with spin–orbit coupling, so its gap with that may be too wide."]}, "run_times": {"this_property": ["Our DFT code, r²SCAN+rVV10 single point with electric field gradients (4 atoms, 338 k-points): 8 s on 4 vCPUs (AMD EPYC).", "Our DFT code, r²SCAN+rVV10 single point (4 atoms, 338 k-points): 9 s on 4 vCPUs (AMD EPYC).", "Together these used 68 vCPU-seconds."]}}